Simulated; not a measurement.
{"formula": "Y2AgAu6", "space_group": "C2/m", "property": "Bader charges", "method": {"name": "r²SCAN, with Bader's analysis of the density", "program": "our DFT code", "known_error": "In our tests on over 100 crystals, our DFT code's and VASP's mean charges of an element differed by 0.01 e in the median, and by about 0.3 e at most, in perchlorates, where our DFT code's match a calculation with all the electrons."}, "notes": ["Sites are numbered by element in the order of the structure's list, and are given only where an element's atoms differ by 0.05 e or more.", "A Bader charge is not an oxidation state: in a salt it's usually smaller, and in an alloy it also counts how the atoms share the space.", "Our own script averages the atoms' charges, and gives any maximum of the density on a bond between two like atoms of a non-metal or metalloid to those atoms.", "Electrons between the atoms, as in an electride, count as an atom's unless the density has a maximum there.", "The values leave out spin–orbit coupling."], "values": {"mean_charges_e": {"Y": 1.82, "Ag": 0.14, "Au": -0.63}, "charges_of_unlike_sites_e": {"Au1": -0.46, "Au2": -0.72}, "mean_basin_volumes_Å3": {"Y": 13.9, "Ag": 17.9, "Au": 22.4}}, "structure": {"cell": {"a": 5.163, "b": 15.686, "c": 5.136, "beta": 119.8}, "sites": [["Y", "4g", 0, 0.158, 0], ["Ag", "2c", 0, 0, 0.5], ["Au", "4i", 0.3539, 0, 0.1811], ["Au", "8j", 0.1652, 0.3298, 0.3267]], "relaxed_in": "r²SCAN", "starting_structure": "a calculated one from the Alexandria database"}, "ground_state": {"method": "r²SCAN", "program": "our DFT code", "energy_above_hull_meV_per_atom": 99, "magnetic_order": "none"}, "run_times": {"this_property": ["Our DFT code, r²SCAN single point with Bader charges (9 atoms, 480 k-points): 45 s on 16 vCPUs (Intel Xeon)."]}}